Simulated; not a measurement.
{"formula": "Na4Al3Ge3O12Cl", "space_group": "P-43n", "property": "lattice thermal conductivity", "of": {"temperature_K": 300}, "method": {"name": "the phonons' Boltzmann equation with three-phonon, four-phonon and isotope scattering, and wave-like tunnelling between branches, on forces from r²SCAN", "program": "The DFT code, phono3py 4.13 and FourPhonon 1.3, with our own scripts for the force constants", "known_error": "In our test of r²SCAN near 300 K on 44 crystals that are bonded in three dimensions, it lay typically 13% above single crystals' measured values and 50% above polycrystals', and one in ten was off by a factor of 2."}, "notes": ["The conductivity is a mean over directions, for the perfect lattice as it is at 0 K, whether or not that survives to this temperature.", "The force constants were fitted to the forces in 32 randomly displaced supercells, with Born charges found by perturbation theory with r²SCAN.", "The strongest bonds set the cubic forces' share, which says little of a loosely held atom.", "The carriers' medians are weighted by the heat that each mode carries, and that of the free path needn't be the product of the other two. These medians follow whichever modes still carry the heat, so more scattering can raise them.", "Branches are counted from the lowest at each wavevector.", "The phonons' mesh has 125 wavevectors, and a listed mode's share of the heat is that of all its equivalent wavevectors together. The modes nearest Γ also stand for the longer waves that the mesh misses, so their shares, and those of the lowest frequencies, depend on the mesh.", "Tunnelling between branches is in the conductivity, and is left out of the shares of the heat and of the medians.", "Wavevectors q are in the reciprocal axes of the conventional cell.", "The remaining notes are on the crystal's structure and ground state.", "The gap in r²SCAN is typically 20 to 30% too narrow, by our tests."], "structure": {"cell": {"a": 9.031}, "sites": [["Na", "8e", 0.1729, 0.1729, 0.1729], ["Al", "6c", 0.25, 0.5, 0], ["Ge", "6d", 0.25, 0, 0.5], ["O", "24i", 0.0746, 0.3572, 0.6434], ["Cl", "2a", 0, 0, 0]], "relaxed_in": "r²SCAN", "starting_structure": "a measured one from the Crystallography Open Database"}, "values": {"conductivity_W_per_m_K": 5.3, "isotopically_pure_conductivity_W_per_m_K": 5.3, "conductivity_in_100_nm_grains_W_per_m_K": 2.8, "frequency_below_which_heat_is_carried_in_100_nm_grains_cm-1": {"50%": 52, "90%": 135}, "percent_of_heat_by_the_lowest_three_branches_in_100_nm_grains": 65, "lattice_thermal_diffusivity_mm2_per_s": 2.8, "isochoric_heat_capacity_MJ_per_m3_K": 1.89, "heat_carriers": {"median_free_path_nm": 100, "median_speed_km_per_s": 2.7, "median_lifetime_ps": 25, "percent_of_heat_capacity_that_carries_half_the_heat": 0.46}, "frequency_below_which_heat_is_carried_cm-1": {"50%": 38, "90%": 90}, "percent_of_heat_by_frequency_cm-1": {"0 to 40": 52, "40 to 60": 27, "60 to 80": 10, "80 to 100": 3, "100 to 120": 2, "120 to 140": 2, "over 140": 5}, "percent_of_heat_by_branch": {"1": 36, "2": 31, "3": 14, "4": 5, "5": 3, "6": 0, "7 to 138": 11}, "modes_that_carry_the_most_heat": [{"branch": 1, "at": "q = (1/5, 0, 0)", "equivalent_wavevectors": 6, "frequency_cm-1": 24, "speed_km_per_s": 3.2, "lifetime_ps": 100, "percent_of_heat": 10.8}, {"branch": 2, "at": "q = (1/5, 0, 0)", "equivalent_wavevectors": 6, "frequency_cm-1": 24, "speed_km_per_s": 3.2, "lifetime_ps": 100, "percent_of_heat": 10.8}, {"branch": 1, "at": "q = (1/5, 1/5, 0)", "equivalent_wavevectors": 12, "frequency_cm-1": 27, "speed_km_per_s": 2.5, "lifetime_ps": 79, "percent_of_heat": 9.0}, {"branch": 2, "at": "q = (1/5, 1/5, 0)", "equivalent_wavevectors": 12, "frequency_cm-1": 34, "speed_km_per_s": 2.9, "lifetime_ps": 48, "percent_of_heat": 7.5}, {"branch": 3, "at": "q = (1/5, 0, 0)", "equivalent_wavevectors": 6, "frequency_cm-1": 40, "speed_km_per_s": 5.2, "lifetime_ps": 24, "percent_of_heat": 6.8}, {"branch": 1, "at": "q = (2/5, 1/5, 0)", "equivalent_wavevectors": 24, "frequency_cm-1": 45, "speed_km_per_s": 2.7, "lifetime_ps": 27, "percent_of_heat": 5.5}, {"branch": 3, "at": "q = (1/5, 1/5, 0)", "equivalent_wavevectors": 12, "frequency_cm-1": 59, "speed_km_per_s": 5.4, "lifetime_ps": 8.3, "percent_of_heat": 4.3}, {"branch": 2, "at": "q = (2/5, 1/5, 1/5)", "equivalent_wavevectors": 24, "frequency_cm-1": 53, "speed_km_per_s": 2.7, "lifetime_ps": 20, "percent_of_heat": 3.9}], "heat_capacity_weighted_anharmonic_linewidth_percent_of_frequency": 2.2, "cubic_forces_at_classical_thermal_displacements_percent_of_harmonic": 16, "four_phonon_percent_of_heat_carrying_phonons_scattering": 11, "tunnelling_percent_of_conductivity": 9}, "ground_state": {"method": "r²SCAN", "program": "dft", "energy_above_hull_meV_per_atom": 0, "magnetic_order": "none"}, "notes_on_the_results": {"notes": ["The conductivity would be 12% higher without four-phonon scattering, and unchanged in the relaxation-time approximation.", "Our own correction for the longest sound waves, which phono3py's mesh samples poorly, gives 19% of the conductivity.", "The grains' walls are taken to scatter every phonon. The conductivity in grains includes 0.49 W/(m K) of tunnelling, which was calculated again with the walls' scattering added to the modes' widths.", "Tunnelling isn't calculated again for the mean values without four-phonon scattering and with one isotope of each element, but is held at 0.50 W/(m K).", "By the fitted force constants, the lowest optical mode at Γ is 79 cm⁻¹, with 51% of its kinetic energy on Cl and 35% on Na; and the lowest mode of the waves that double the cell, at M, is 55 cm⁻¹, with 28% of its kinetic energy on Ge, 28% on O, 19% on Cl and 17% on Na. A mode can be low because its atoms are heavy, so these shares needn't show which atom is held most loosely.", "A separate calculation of its harmonic spectrum, by frozen waves, found no imaginary mode at its own wavevectors."]}, "run_times": {"this_property": ["Drawing of randomly displaced supercells: 3 s on 4 vCPUs (AMD EPYC).", "r²SCAN single point, 36 runs: from 10 s (138 atoms, 1 k-point) to 68 s (230 atoms, 4 k-points) on 16 vCPUs (AMD EPYC), summing to 14 min.", "r²SCAN DFPT permittivity and Born charges with their ground state (46 atoms, 3×3×3 k-mesh, further k-points of its own for the field's response): 32 s on 16 vCPUs (AMD EPYC).", "phono3py and FourPhonon, phonon Boltzmann transport with three-phonon scattering and randomly sampled four-phonon processes, after a fit of force constants to given forces (46 atoms, 125 three-phonon q-points): 3.9 min on 16 vCPUs (AMD EPYC).", "Together these used 4.9 vCPU-hours."]}}